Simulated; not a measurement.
{"formula": "Mo2CoIr5", "space_group": "Amm2", "property": "magnetic ground state among collinear orders", "method": {"name": "r²SCAN", "program": "dft", "known_error": "On metals of V to Ni other than oxides and halides in our tests, it told rightly whether a magnet has a net moment or is an antiferromagnet in 82 of 96, made strong magnets' net moments 14% too large on average, and gave moments to 13 of 22 that have no magnetic order. Its competing phases and elements may have used any of our builds. Put on one zero, their energies agreed within 0.13 meV per atom in nine of ten, but about one magnetic run in fifty ended in another state."}, "notes": ["The moments are spins alone, and a site's is that within a sphere whose radius is about 0.4 of its atom's shortest bond.", "A label such as Ir1 counts that element's sites, in the structure's order.", "The values with spin–orbit coupling rest on a further run, with no atom moved and the spins started along c. All the others leave it out.", "r²SCAN puts the magnetic metals Cr, Fe and Co too low in energy beside many of their compounds, so one that has been made can seem unstable, most of all where that element is among its competing phases.", "Plain r²SCAN's moments in the antiferromagnetic metals that we tested were about right where the measured ones are large, but 1 to 2 μB too high where those are about 2 μB or less. Plain r²SCAN also gives moments, small or large, to many metals that have no magnetic order."], "caution": "Some of these results are doubtful; see the notes after them.", "structure": {"cell": {"a": 4.353, "b": 5.462, "c": 9.451}, "sites": [["Mo", "2a", 0, 0, 0], ["Mo", "2b", 0.5, 0, 0.3374], ["Co", "2a", 0, 0, 0.5005], ["Ir", "2b", 0.5, 0, 0.831], ["Ir", "4d", 0, 0.2484, 0.752], ["Ir", "4e", 0.5, 0.2462, 0.5794]], "relaxed_in": "r²SCAN", "starting_structure": "a calculated one from the Open Quantum Materials Database"}, "values": {"magnetic_order": "antiferromagnetic", "kind_of_order_is_decided_in_this_method": true, "net_moment_μB_per_formula_unit": 0.0, "site_moments_μB": {"Co": [1.71, -1.71], "Ir1": [0.05, -0.05], "Ir2": [0.04, -0.04], "Ir3": [0.06, -0.06]}, "with_spin_orbit": {"sizes_of_spin_moments_μB": {"Co": 1.7}}, "without_it_on_the_same_k_points": {"sizes_of_spin_moments_μB": {"Co": 1.71}}, "list_of_orders": [{"order": "the ground state's order (spins opposed in none of the Co–Co pairs at 4.35 Å and 2/3 at 5.46 Å)", "energy_meV_per_magnetic_atom": -31}, {"order": "spins opposed in all of the Co–Co pairs at 4.35 Å and 2/3 at 5.46 Å", "energy_meV_per_magnetic_atom": -7.0}, {"order": "parallel spins", "energy_meV_per_magnetic_atom": 0}, {"order": "spins opposed in all of the Co–Co pairs at 4.35 Å and none at 5.46 Å", "energy_meV_per_magnetic_atom": 44}]}, "ground_state": {"method": "r²SCAN", "program": "dft", "energy_above_hull_meV_per_atom": 21}, "notes_on_the_results": {"notes": ["By their coarse meshes of k-points, the list's energies can be several meV off.", "Spins are parallel out to 4.35 Å, and opposed in 2/3 of the Co–Co pairs at 5.46 Å and in 2/3 at 6.98 Å. The spins form alternating (001) layers, 4.7 Å apart.", "This is the lowest state found from eight collinear starts. The list's distances and energies, per Co, are from rougher runs with fewer k-points, on the structure relaxed from parallel spins. With the two compared states relaxed and with the full k-points, this state lies 36 meV per Co below parallel spins. The list leaves out further states, from −25 up."]}}